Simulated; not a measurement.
{"formula": "RuHBrCl6", "space_group": "C2", "property": "magnetic ordering temperature, exchange couplings and magnons", "method": {"name": "r²SCAN+rVV10 fit to collinear orders' energies, with a classical Monte Carlo", "program": "The DFT code and UppASD 6.0.2", "known_error": "On insulators in our tests, it came within a quarter of the measured ordering temperature for 8 of 17, and was mostly too high."}, "notes": ["These values belong to the calculated collinear order, which may well not be the real one, and another order would have others.", "The couplings are from the energies of collinear orders, with the relaxed crystal held. 16 runs were made, in cells of up to 36 atoms. The k-meshes have 24 to 48 points. The order's distortion, which is averaged out of the structure, is left out of these runs too. It lowers the calculated order, so the model can understate that order's stability and its ordering temperature.", "The model leaves out anisotropy, which can hold a collinear order against a small gain.", "The Curie–Weiss temperature is much rougher than an ordering temperature, and can have the wrong sign where couplings compete.", "A coupling's neighbours are the number of such pairs that an atom of its first site has, on average.", "With the same couplings, quantum spins S would have mean-field and Curie–Weiss temperatures (S + 1)/S times as large as these classical ones.", "The remaining notes are on the crystal's structure and ground state.", "Without a U, the gap in r²SCAN+rVV10 of a compound with moments on an open d shell can be several times too narrow.", "r²SCAN+rVV10 can choose the wrong magnetic order, or give one to a crystal that really has none."], "caution": "Some of these results are doubtful; see the notes after them.", "structure": {"cell": {"a": 6.05, "b": 10.534, "c": 7.187, "beta": 91.69}, "sites": [["Ru", "2a", 0, 0, 0], ["H", "2a", 0, 0.4937, 0], ["Br", "2b", 0, 0.8404, 0.5], ["Cl", "4c", 0.1313, 0.1452, 0.8012], ["Cl", "4c", 0.1403, 0.8322, 0.8146], ["Cl", "4c", 0.16, 0.4923, 0.8322]], "relaxed_in": "r²SCAN+rVV10", "starting_structure": "a calculated one from the Alexandria database"}, "values": {"neel_temperature_K": null, "mean_field_temperature_K": null, "curie_weiss_temperature_K": -12, "model_keeps_the_order": false, "magnon_bandwidth_meV": null, "mean_spins_with_what_they_induce_μB": {"Ru": 2.0}, "chief_couplings": [{"pair": "Ru–Ru", "distance_Å": 6.05, "neighbours": 2, "spins": "opposed", "J_meV": -1.85}, {"pair": "Ru–Ru", "distance_Å": 6.07, "neighbours": 4, "spins": "half opposed", "J_meV": -0.81}, {"pair": "Ru–Ru", "distance_Å": 7.19, "neighbours": 2, "spins": "parallel", "J_meV": 1.88}, {"pair": "Ru–Ru", "distance_Å": 9.26, "neighbours": 2, "spins": "opposed", "J_meV": 0.18}, {"pair": "Ru–Ru", "distance_Å": 9.34, "neighbours": 4, "spins": "half opposed", "J_meV": -0.04}]}, "ground_state": {"method": "r²SCAN+rVV10", "program": "dft", "energy_above_hull_meV_per_atom": 43, "magnetic_order": "antiferromagnetic"}, "notes_on_the_results": {"notes": ["They are fitted to E = −Σ J e·e over pairs of unit vectors, so a positive J favours parallel spins. There are 5 couplings, out to 9.3 Å, which take in those of longer bonds. The fit misses the energies by 0.07 meV per spin, where those energies span 9.0 meV per spin.", "All of one atom's couplings add up to: Ru +7.10 meV. In such a sum each counts as positive where it favours this order. In the model, parallel spins lie 5.0 meV per spin above this order, with the structure held.", "Cooled in UppASD, the model ends in a spiral or canted state, 0.21 meV per spin below this order. That gain is 5.7% of the cooled state's energy. In that state the Ru–Ru pairs at 6.07 Å that are parallel in this order have a mean cosine of −0.31, and the Ru–Ru pairs at 6.07 Å that are opposed in this order have a mean cosine of −0.23.", "In a classical Monte Carlo (UppASD) the cooled state orders at 15 K, against 29 K in mean field. Since that state isn't the collinear order that was calculated, neither of its temperatures is given as a value.", "The remaining notes are on the crystal's structure and ground state.", "In its magnetic order, a distortion strains the crystal by up to 0.3% and shifts atoms by up to 0.08 Å, which is averaged out in the structure that is given.", "The ground state leaves out spin–orbit coupling, which is strong on Ru, and can change or remove the moments, and with them the order and any gap."]}, "run_times": {"this_property": ["r²SCAN+rVV10 single point, 16 runs (spin-polarised): from 12 s (18 atoms, 40 k-points) to 48 s (36 atoms, 24 k-points) on 16 vCPUs, summing to 6.9 min.", "UppASD, classical Heisenberg Monte Carlo temperature scan with the model's ground state (2 spins and 14 couplings per cell, supercells of some thousands of spins): 23 s on 16 vCPUs (Intel Xeon).", "Together these used 1.9 vCPU-hours."]}}